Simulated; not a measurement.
{"formula": "C4H12O3Si", "space_group": "P2_1/c", "property": "Bader charges", "method": {"name": "r²SCAN+rVV10, with Bader's analysis of the density", "program": "our DFT code", "known_error": "In our tests on over 100 crystals, our DFT code's and VASP's mean charges of an element differed by 0.01 e in the median, and by about 0.3 e at most, in perchlorates, where our DFT code's match a calculation with all the electrons."}, "notes": ["Sites are numbered by element in the order of the structure's list, and are given only where an element's atoms differ by 0.05 e or more.", "A Bader charge is not an oxidation state: in a salt it's usually smaller, and in an alloy it also counts how the atoms share the space.", "Our own script averages the atoms' charges, and gives any maximum of the density on a bond between two like atoms of a non-metal or metalloid to those atoms.", "The remaining notes are on the crystal's structure and ground state.", "In a crystal of molecules, the gap in r²SCAN+rVV10 was typically 35 to 45% narrower than by G₀W₀ in our tests."], "structure": {"cell": {"a": 7.151, "b": 8.208, "c": 11.909, "beta": 99.55}, "sites": [["H", "4e", -0.0039, 0.1429, 0.0277], ["H", "4e", 0.0266, 0.648, 0.002], ["H", "4e", 0.1222, 0.1408, 0.2145], ["H", "4e", 0.1784, 0.6234, 0.7589], ["H", "4e", 0.1745, 0.0062, 0.7629], ["H", "4e", 0.2843, 0.7317, 0.5944], ["H", "4e", 0.285, 0.5644, 0.3986], ["H", "4e", 0.3333, 0.6336, 0.9375], ["H", "4e", 0.3656, 0.1113, 0.2644], ["H", "4e", 0.356, 0.1053, 0.5736], ["H", "4e", 0.4168, 0.0461, 0.8111], ["H", "4e", 0.4143, 0.1863, 0.0939], ["Si", "4e", 0.2209, 0.2331, 0.9033], ["C", "4e", 0.0111, 0.7329, 0.5415], ["C", "4e", 0.2249, 0.1074, 0.2902], ["C", "4e", 0.2782, 0.0366, 0.8382], ["C", "4e", 0.4022, 0.2138, 0.5317], ["O", "4e", 0.1722, 0.7012, 0.6276], ["O", "4e", 0.1851, 0.5537, 0.8269], ["O", "4e", 0.4182, 0.6826, 0.0028]], "relaxed_in": "r²SCAN+rVV10", "starting_structure": "a measured one from the Crystallography Open Database"}, "values": {"mean_charges_e": {"H": 0.18, "Si": 2.9, "C": -0.37, "O": -1.19}, "charges_of_unlike_sites_e": {"H1": 0.01, "H2": 0.04, "H3": 0.02, "H4": 0.64, "H5": 0.05, "H6": 0.63, "H7": 0.04, "H8": 0.63, "H9": 0.01, "H10": 0.03, "H11": 0.02, "H12": 0.01, "C1": -0.22, "C2": -0.21, "C3": -0.82, "C4": -0.22}, "mean_basin_volumes_Å3": {"H": 5.7, "Si": 4.6, "C": 12.0, "O": 16.5}}, "ground_state": {"method": "r²SCAN+rVV10", "program": "our DFT code", "energy_above_hull_meV_per_atom": 355, "magnetic_order": "none"}, "notes_on_the_results": {"notes": ["The remaining notes are on the crystal's structure and ground state.", "Its volume ends 5% smaller than in the measured structure from which it began. The calculation leaves out thermal and zero-point expansion."]}, "run_times": {"this_property": ["Our DFT code, r²SCAN+rVV10 single point with Bader charges (80 atoms, 72 k-points): 33 s on 16 vCPUs (Intel Xeon)."]}}